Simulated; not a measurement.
{"formula": "YAg2", "space_group": "I4/mmm", "property": "surface energy and work function", "of": {"face": "(1 0 1)", "terminations": ["half a plane of Ag, with Y at 1.13 Å beneath it as cut", "half a plane of Ag, with Ag at 1.18 Å beneath it as cut"]}, "method": {"name": "r²SCAN on a slab", "program": "dft", "known_error": "In our r²SCAN tests, work functions were 0.2 eV too low on average and up to 0.7 (37 faces of 16 crystals), and five elements' mean surface energies within 21% of measurement; compounds' are untested."}, "notes": ["The surface stress is rough: in our test on one face of a metal, it went from 0.8 to 1.9 N/m with the mesh and the thickness.", "The cut leaves half of one plane on each side, and a face that ends in a whole plane can have very different values.", "The cut breaks 24.4 Y–Ag (3.04 to 3.06 Å) and 13.5 Ag–Ag (3.01 to 3.15 Å) bonds per nm², for the two new faces together.", "The slab's two sides differ, so its energy and stress are their means, and any pair of numbers is in the order of the terminations.", "The slab is bare and stoichiometric. A learned potential (PET-OMat) chose its cut and starting positions, from which r²SCAN relaxed it, with its middle held. A reconstruction may have been missed, and no other thickness was tried."], "caution": "The crystal's structure or ground state is in some doubt; see the notes after the results.", "structure": {"cell": {"a": 3.715, "c": 9.226}, "sites": [["Y", "2a", 0, 0, 0], ["Ag", "4e", 0, 0, 0.3291]], "relaxed_in": "r²SCAN", "starting_structure": "a calculated one from the Materials Project", "slab": {"atoms": 30, "thickness_A": 17.2, "surface_cell": {"a": 3.72, "b": 9.95, "gamma": 90.0}}}, "values": {"mean_surface_energy_J_per_m2": 1.37, "work_function_eV": [3.6, 3.96], "mean_tensile_surface_stress_averaged_over_directions_N_per_m": 0.8, "outer_atoms_move_out_from_slab_middle_A": [{"Ag": -0.26}, {"Ag": -0.21}]}, "ground_state": {"method": "r²SCAN", "program": "dft", "energy_above_hull_meV_per_atom": 0, "magnetic_order": "none"}, "notes_on_the_results": {"notes": ["Another cut of this face gives 1.39 J/m², as the mean of its two sides.", "Another cut of this face gives 1.38 J/m².", "The remaining notes are on the crystal's structure and ground state.", "Learned potentials relaxed some other structures of this formula and put them higher, and DFT didn't calculate them, so one may still be lower."]}, "run_times": {"this_property": ["The learned potential PET-OMat, first guess at the structure, which DFT may not use (3 atoms): 7 s on 4 vCPUs (AMD EPYC).", "The learned potential PET-OMat, screening and relaxations of candidate slabs, 3 runs (at most 112 atoms): from 17 s (1 face) to 56 s (12 faces) on 16 vCPUs, summing to 99 s.", "r²SCAN relaxation in a fixed cell, 2 runs (cell with vacuum, 4 steps): 34 s (9 atoms, 100 k-points) and 63 s (18 atoms, 49 k-points) on 4 vCPUs (AMD EPYC).", "r²SCAN relaxation in a fixed cell, 3 runs (cell with vacuum, 4 steps): from 19 s (15 atoms, 100 k-points) to 1.8 min (30 atoms, 40 k-points) on 16 vCPUs (AMD EPYC), summing to 2.6 min.", "r²SCAN single point, 4 runs (cell with vacuum): from 22 s (18 atoms, 121 k-points) to 1.9 min (30 atoms, 90 k-points) on 16 vCPUs, summing to 3.4 min.", "r²SCAN single point, 5 runs: from 6 s (3 atoms, 15×15×15 k-mesh) to 54 s (6 atoms, 1,710 k-points) on 4 vCPUs (AMD EPYC), summing to 2.2 min.", "Together these used 2.3 vCPU-hours.", "These runs were for 5 cuts of its faces together."]}}